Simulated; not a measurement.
{"material": "amorphous Ge₂₄Te₇₆", "family": "selector and phase-change alloys", "design": {"base": "Te", "second": "Ge", "second_percent": 24, "third": null, "third_percent": 0, "fourth": null, "fourth_percent": 0}, "nominal_atomic_percent": {"Ge": 24.0, "Te": 76.0}, "method": "One cell of this glass, which learned potentials quenched from the melt and DFT then relaxed. One cell's values scatter about the glass's. The melts were cooled under a load, which was chosen to bring six trial glasses near their measured densities. So fast a quench leaves more disorder than a real glass has, and the composition may really crystallise or unmix. VASP then calculated the cells in r²SCAN+rVV10 at one k-point, without spin. A cell counts as relaxed if no force is over 0.15 eV/Å. A learned potential proposes how the ions follow a strain or a field, and directions in which it slides are pinned. That can leave one cell's modulus a fifth too high. The moduli are Voigt's averages, an upper bound. Neighbours are counted within 0.4 Å of the sum of their covalent radii but not across four-membered rings, and their means are over the atoms. The mean bond length averages each kind of bond's median. The formation energy is from the elements' crystals and molecules, whose runs had their own cutoff and k-meshes, with no correction. The electrons' responses are plain r²SCAN's. The spectrum is of independent electrons on a finer mesh, with the empty bands raised by HSE06's shift. Tauc's line is fitted where α is 100,000 to 400,000 per cm. The index is at 1550 nm, from that spectrum alone. The index leaves out the defects' absorption, below the Tauc gap or under 0.25 eV in r²SCAN. A nearly gapless cell's index can be a fifth from the others'.", "check_against_measurements": {"summary": "Against measurements on chalcogenide films and glasses, this method's mean error, and its root-mean-square error in a change, were: density 3% low and 4% (32 cases, and 1 with no value); Young's modulus 14% low and 20% (32 cases); index 7% high and 11% (18 cases); dielectric constant κ 4% high and 24% (8 cases, and 2 with no value); Tauc gap 22% low and 29% (27 cases). Over amorphous materials of all sorts, they were 1% high and 2% for 50 bond lengths, and 1% high and 13% for 53 coordination numbers. Between like materials the Tauc gap did no better than predicting no change. There were too few cases to judge dielectric constant κ. No formation energy or thermal conductivity was compared.", "properties": {"density": {"bar": "met", "least_change_taken_as_resolved": "10%"}, "Young's modulus": {"bar": "missed, with an error in a change of 20%, against a bar of 13% and 44% for predicting no change", "least_change_taken_as_resolved": "22%"}, "refractive index": {"bar": "missed, with an error in a change of 11%, against a bar of 3.5% and 22% for predicting no change", "least_change_taken_as_resolved": "13%"}, "mean bond length": {"bar": "missed, with an error in a change of 2.7% among films, against a bar of 2% and 22% for predicting no change", "least_change_taken_as_resolved": "4%"}, "mean coordination number": {"bar": "missed, with an error in a change of 13% (15% among films), against a bar of 10% and 69% for predicting no change", "least_change_taken_as_resolved": "17%"}}, "failed": {"Tauc gap, between like materials": "an error in a change of 29%, against a bar of 9% and 24% for predicting no change"}}, "atoms_in_the_cell": {"Ge": 24, "Te": 76}, "density_g_per_cm3": 5.417, "youngs_modulus_gpa": 18.201, "mean_coordination": 2.58, "mean_bond_length_angstrom": 2.706, "formation_energy_ev_per_atom": 0.075, "static_dielectric_constant": 36.067, "refractive_index": 4.608, "tauc_gap_ev": 0.52, "bulk_modulus_gpa": 15.176, "shear_modulus_gpa": 7.0, "electronic_dielectric_constant": 16.612, "hse06_gap_between_levels_at_gamma_ev": 0.604, "failures": [], "structure_from_the_learned_potential": {"cubic_cell_side_angstrom": 15.002, "positions_angstrom": {"Ge": [[5.017, 12.607, 10.684], [0.884, 12.889, 2.862], [4.58, 13.867, 13.581], [3.253, 8.042, 8.616], [6.79, 14.716, 2.87], [11.684, 4.562, 0.586], [9.487, 6.728, 3.495], [12.962, 7.355, 3.129], [5.087, 6.848, 5.201], [6.943, 1.664, 14.918], [5.669, 9.754, 6.263], [7.918, 14.589, 11.674], [7.047, 2.837, 6.284], [0.468, 6.003, 9.924], [14.535, 9.7, 12.546], [12.649, 13.975, 3.165], [14.617, 13.559, 10.414], [7.318, 5.693, 8.434], [10.588, 8.987, 11.015], [10.878, 8.169, 0.153], [10.365, 1.784, 13.677], [0.14, 13.466, 13.938], [10.356, 1.293, 1.149], [11.228, 14.857, 10.132]], "Te": [[11.074, 3.154, 7.83], [10.901, 7.36, 6.941], [4.113, 5.806, 7.413], [6.724, 2.908, 8.932], [1.966, 11.756, 0.768], [12.183, 2.692, 2.334], [11.781, 14.937, 5.435], [1.006, 11.834, 11.81], [10.744, 14.39, 12.707], [10.623, 13.73, 1.503], [1.484, 3.86, 0.734], [10.311, 11.365, 5.79], [6.228, 6.165, 10.854], [7.303, 8.832, 2.222], [8.09, 2.767, 12.853], [7.593, 11.854, 11.127], [4.598, 2.637, 0.379], [7.421, 7.892, 5.877], [3.709, 9.009, 4.743], [12.431, 12.649, 9.375], [13.484, 6.422, 0.726], [4.588, 3.261, 5.396], [13.734, 11.574, 3.59], [12.232, 3.534, 13.223], [5.088, 6.535, 14.279], [8.164, 2.272, 2.153], [5.392, 5.098, 3.335], [14.936, 12.88, 6.376], [14.795, 0.181, 2.181], [6.716, 11.97, 5.389], [4.359, 11.36, 12.948], [9.364, 5.768, 0.903], [5.271, 9.718, 8.885], [4.114, 1.672, 8.078], [4.441, 0.986, 2.769], [0.807, 4.205, 6.653], [1.238, 14.311, 8.445], [7.564, 0.37, 5.594], [0.258, 7.931, 4.275], [8.686, 9.968, 14.994], [1.379, 8.112, 13.923], [2.795, 6.353, 1.003], [1.584, 3.697, 12.969], [5.053, 12.3, 3.204], [12.732, 10.546, 14.297], [4.335, 3.826, 12.54], [3.273, 12.163, 8.637], [14.714, 0.519, 12.031], [0.854, 3.48, 9.64], [0.09, 9.477, 1.024], [11.89, 5.577, 4.656], [11.061, 9.089, 2.822], [8.912, 14.836, 8.942], [2.623, 7.062, 10.978], [1.171, 1.656, 5.524], [1.093, 5.337, 3.958], [10.109, 6.853, 12.434], [7.533, 7.979, 12.637], [9.377, 4.278, 9.733], [12.741, 1.976, 9.778], [4.787, 0.179, 11.323], [14.866, 7.058, 7.585], [2.503, 12.794, 4.895], [6.942, 14.02, 14.77], [13.309, 6.316, 11.437], [13.431, 2.157, 5.609], [8.883, 4.341, 5.418], [1.198, 9.508, 7.905], [2.465, 14.653, 14.943], [13.177, 8.935, 10.318], [4.95, 8.928, 0.802], [5.381, 14.283, 7.105], [10.366, 11.101, 12.522], [9.048, 8.789, 8.913], [12.311, 9.718, 6.658], [8.994, 11.852, 8.44]]}}, "structure_relaxed_by_dft": {"cubic_cell_side_angstrom": 15.193, "positions_angstrom": {"Ge": [[4.996, 13.007, 10.894], [0.848, 12.975, 2.89], [4.584, 13.988, 13.813], [3.451, 8.204, 8.734], [6.537, 14.759, 2.79], [11.819, 4.61, 0.699], [9.771, 6.743, 3.773], [13.128, 7.443, 3.22], [5.24, 6.906, 5.462], [6.825, 1.668, 15.174], [5.813, 9.926, 6.273], [8.144, 0.021, 10.907], [7.273, 2.879, 6.534], [0.652, 6.123, 9.964], [14.553, 10.004, 12.665], [12.776, 14.185, 3.073], [14.925, 13.68, 10.585], [7.67, 5.696, 8.713], [10.751, 9.026, 11.363], [10.887, 8.201, 0.343], [10.264, 1.887, 13.795], [0.175, 13.447, 14.164], [10.361, 1.223, 1.052], [11.68, 15.084, 10.109]], "Te": [[11.46, 3.208, 7.993], [11.082, 7.663, 7.467], [4.28, 5.839, 7.664], [7.035, 2.922, 9.209], [1.932, 11.696, 0.855], [12.178, 2.578, 2.32], [11.945, 0.001, 5.353], [1.088, 11.88, 11.956], [10.438, 14.761, 12.51], [10.77, 13.846, 1.406], [1.337, 3.725, 0.617], [10.412, 11.409, 5.779], [6.582, 6.018, 11.176], [7.05, 8.74, 2.124], [7.947, 2.948, 13.204], [7.613, 12.56, 11.025], [4.393, 2.477, 0.332], [7.575, 8.046, 5.956], [3.798, 9.019, 4.926], [12.749, 12.749, 9.51], [13.693, 6.44, 0.823], [4.778, 3.35, 5.78], [13.822, 11.821, 3.683], [12.203, 3.599, 13.478], [4.719, 6.341, 14.276], [8.181, 2.122, 2.176], [5.423, 5.079, 3.641], [0.001, 13.219, 6.523], [14.971, 0.108, 2.151], [6.69, 12.18, 5.302], [4.562, 11.486, 13.036], [9.498, 5.812, 1.096], [5.469, 9.994, 8.948], [4.403, 1.683, 8.455], [4.36, 1.112, 2.866], [1.093, 4.325, 6.403], [1.386, 14.498, 8.642], [7.522, 0.46, 5.569], [0.109, 8.389, 4.36], [8.699, 9.929, 0.137], [1.095, 8.406, 13.808], [2.544, 6.209, 0.901], [1.276, 3.654, 12.942], [4.967, 12.288, 3.113], [12.869, 10.724, 14.533], [4.006, 3.746, 12.568], [3.474, 12.264, 8.78], [14.688, 0.318, 12.338], [1.001, 3.599, 9.698], [15.166, 9.441, 1.0], [12.136, 5.682, 4.786], [11.17, 9.155, 3.003], [9.628, 15.112, 8.417], [2.704, 7.269, 11.131], [1.13, 1.681, 5.603], [1.63, 6.097, 4.022], [10.263, 6.905, 12.827], [7.721, 7.991, 12.892], [9.724, 4.293, 9.97], [13.257, 2.017, 9.858], [4.484, 0.313, 11.624], [0.056, 7.234, 7.658], [2.506, 12.95, 4.912], [6.877, 14.189, 15.129], [13.608, 6.318, 11.356], [13.581, 2.198, 5.486], [9.179, 4.275, 5.668], [1.322, 9.67, 8.121], [2.493, 14.616, 0.043], [13.333, 8.942, 10.49], [4.814, 8.831, 0.544], [5.478, 14.555, 7.195], [10.569, 11.212, 12.721], [9.234, 8.86, 9.224], [12.515, 9.936, 6.778], [9.259, 12.281, 8.229]]}}, "run_times": ["melt and quench on a learned NEP in LAMMPS, and an anneal on PET-MAD-S 1.6, 6 runs (100 atoms): 872 to 1,096 s each on 4 vCPUs (AMD EPYC).", "r²SCAN+rVV10 relaxation in VASP, 6 runs (100 atoms): 764 to 2,075 s each on 16 vCPUs (AMD EPYC, Intel Xeon).", "r²SCAN response to a field in VASP, 4 runs (100 atoms): 1,755 to 3,800 s each on 16 vCPUs (AMD EPYC, Intel Xeon).", "r²SCAN+rVV10 force constants in VASP, 4 runs (100 atoms): 500 to 889 s each on 16 vCPUs (AMD EPYC, Intel Xeon).", "r²SCAN+rVV10 elastic constants in VASP, 6 runs (100 atoms): 815 to 1,990 s each on 16 vCPUs (AMD EPYC, Intel Xeon).", "HSE06 levels in VASP, 4 runs (100 atoms): 275 to 315 s each on 16 vCPUs (AMD EPYC, Intel Xeon).", "r²SCAN optical spectrum in VASP, 4 runs (100 atoms): 399 to 823 s each on 16 vCPUs (AMD EPYC, Intel Xeon)."]}